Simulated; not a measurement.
{"formula": "LaFe4Sb12", "space_group": "Im-3", "property": "sound speeds, the Debye temperature, and rough estimates of the thermal conductivity", "method": {"name": "Christoffel's equation for sound, starting from the crystal as relaxed in LDA", "program": "dft", "run_in": "LDA", "by_quantity": ["Debye temperature, longitudinal speed of sound, transverse speed of sound: LDA, from the elastic constants"], "in_general": "The elastic constants, from strained cells in the ground state's own method, give the speeds and the Debye temperature. Cahill's model gives the conductivity of a glass, and Slack's formula a rough one for the crystal, with no scattering calculated and the anharmonicity guessed from Poisson's ratio. In our test on 51 measured crystals, with r²SCAN's elastic constants, Slack's was typically off by a factor of 2.6, either way. The ground state's own program gives the stresses. Our own scripts fit the elastic constants to them, and apply the published formulas."}, "structure": {"cell": {"a": 8.981}, "sites": [["La", "2a", 0, 0, 0], ["Fe", "8c", 0.25, 0.25, 0.25], ["Sb", "24g", 0, 0.1639, 0.3351]], "relaxed_in": "LDA", "starting_structure": "a calculated one from the Materials Project"}, "values": {"longitudinal_sound_speed_of_a_polycrystal_in_km/s": 4.79, "shear_sound_speed_of_a_polycrystal_in_km/s": 2.77, "Debye_mean_of_the_sound_speeds_in_km/s": 3.05, "highest_sound_speed_in_any_direction_in_km/s": 5.24, "lowest_sound_speed_in_any_direction_in_km/s": 2.45, "acoustic_impedance_of_a_polycrystal_in_MRayl": 40.1, "Debye_temperature_from_the_elastic_constants_in_K": 327, "least_lattice_thermal_conductivity_at_300_K_by_Cahill's_model_in_W/(m_K)": 0.69, "lattice_thermal_conductivity_at_300_K_by_Slack's_formula_in_W/(m_K)": null}, "notes_on_the_results": {"notes": ["Sound, from the elastic constants by the DFT code's LDA: in a polycrystal 4.79 km/s lengthwise and 2.77 in shear, from a bulk modulus of 107 GPa, a shear modulus of 64.1 GPa and a density of 8.36 g/cm³. Its acoustic impedance is 40.1 MRayl.", "The three waves' speeds in km/s are 5.24, 2.45 and 2.45 along a. Over all directions they range from 2.45 to 5.24.", "Debye temperature: 327 K, from a mean speed of 3.05 km/s, which is over the single crystal's directions and weights the slowest waves most.", "Cahill's model gives 0.69 W/(m K) at 300 K for the conductivity that its lattice would have as a glass, which is roughly the least that it could have.", "In LDA it is a metal, whose electrons carry and scatter heat, so Slack's estimate is left out."]}, "run_times": {"this_calculation": ["LDA relaxation in a fixed cell for the elastic constants, 2 runs (17 atoms, 9×9×9 k-mesh, 5 steps): 2.6 to 2.8 min each on 16 vCPUs (AMD EPYC)."]}}